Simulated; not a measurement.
{"formula": "LuSn2", "space_group": "Cmcm", "property": "Mössbauer parameters", "of": {"nucleus": "119Sn"}, "method": {"name": "r²SCAN", "program": "dft", "known_error": "In our tests its isomer shifts missed 27 measured ones by 0.12 mm/s on average, and its splittings were typically a quarter off, and too large for tin(II)."}, "notes": ["The parameters are for atoms at rest. Velocities are for the γ ray of 23.87 keV. The splitting has the sign of eQVzz, for the excited level's tabulated quadrupole moment Q of −132 mb (Stone, IAEA, INDC(NDS)-0833, 2021). A site's number counts its element's sites in the structure's order.", "The isomer shift is against CaSnO₃ or SnO₂, from the density at the nucleus by a straight line that is fitted to the measured shifts of 27 sites. How well it ranks similar crystals hasn't been tested.", "Spin–orbit coupling is left out, which can move the gradients at and beside Lu and Sn. In our tests it moved some heavy elements' by next to nothing, and Bi's in Bi₂Se₃ by over half."], "structure": {"cell": {"a": 4.326, "b": 16.143, "c": 4.295}, "sites": [["Lu", "4c", 0, 0.0992, 0.25], ["Sn", "4c", 0, 0.4365, 0.25], ["Sn", "4c", 0, 0.7495, 0.25]], "relaxed_in": "r²SCAN", "starting_structure": "a calculated one from the Materials Project"}, "values": {"sites": {"Sn1": {"isomer_shift_mm_per_s": 2.14, "quadrupole_splitting_mm_per_s": -1.69, "Vzz_1e21_V_per_m2": 19.1, "asymmetry": 0.67, "Vzz_axis": "along b"}, "Sn2": {"isomer_shift_mm_per_s": 2.16, "quadrupole_splitting_mm_per_s": 1.13, "Vzz_1e21_V_per_m2": -13.6, "asymmetry": 0.11, "Vzz_axis": "along b"}}, "mean_isomer_shift_mm_per_s": 2.15}, "ground_state": {"method": "r²SCAN", "program": "dft", "energy_above_hull_meV_per_atom": 0, "magnetic_order": "none"}, "notes_on_the_results": {"notes": ["By Löwdin's projections, Sn1's valence shell holds 1.37 s and 2.76 p electrons, of which the p orbital along the axis of Vzz holds 0.76 electrons, and the two across it 1.00 each on average; Sn2's valence shell holds 1.40 s and 2.64 p electrons, of which the p orbital along the axis of Vzz holds 1.02 electrons, and the two across it 0.81 each on average. These counts move charge from anions to cations, so they compare only between sites with like neighbours, and to about 0.03 electron. In our tests such counts followed large changes of a gradient, but not always those of about 10%. In a few test crystals an s electron was worth about +3.6 mm/s of shift, and a p electron −0.4."]}, "run_times": {"this_property": ["r²SCAN single point with electric field gradients (6 atoms, 2,700 k-points): 19 s on 16 vCPUs (AMD EPYC).", "r²SCAN single point with electric field gradients (6 atoms, 1,200 k-points): 32 s on 4 vCPUs (AMD EPYC).", "r²SCAN single point (6 atoms, 576 k-points): 33 s on 4 vCPUs (AMD EPYC).", "Together these used 9.4 vCPU-minutes."]}}